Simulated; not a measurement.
{"formula": "Bi2Te3", "space_group": "Pnma", "property": "orbital make-up of the electronic states", "method": {"name": "r²SCAN+rVV10, with Löwdin's projections of the states", "program": "our DFT code", "known_error": "In our tests on 61 crystals, our DFT code and VASP agreed within 0.05 eV on a centre and 1 point on a share nine times in ten, but another choice of orbitals often changes a share by 10 to 60% of itself, and typically moves a centre by 0.1 eV, or by 0.3 for an early metal's d and 0.7 for a metal's p."}, "notes": ["Our DFT code projects the states on free atoms' orbitals, made orthogonal by Löwdin's method, and our own script averages over energy, so counts and shares are approximate.", "A shell's centre is the mean energy of the middle 80% of its filled states, over all its element's atoms, and its marks are the means around their 10% and 90% points. Its count includes its share of the bonds, so a formally empty shell has one too.", "Energies are from the valence-band top, and states are counted down to −17 eV. A shell may have gaps between its marks, so its centre is a mean and needn't be a level. Weight in a distant band can pull a mark far out, and the centre too.", "The shares of the highest filled and the lowest empty state are means over any states that are degenerate with them. Those within 0.3 eV can differ, since a flatter band nearby can outweigh that state.", "The rest of the states lies in shells that aren't named, such as most elements' outer s, or in no orbital, as between the atoms.", "These states are calculated without spin–orbit coupling, which would split Bi 6p and Te 5p, and could mix or swap the make-up of the band edges.", "The remaining notes are on the crystal's structure and ground state.", "The ground state's band edges weren't searched for again with spin–orbit coupling, so its gap with that may be too wide. The ground state's two gaps alone don't show whether spin–orbit coupling has inverted the bands.", "Without spin–orbit coupling, the gap in r²SCAN+rVV10 of a compound of Pb, Bi or Po can be far wider than the real one, as it is in PbTe and Bi₂Te₃.", "With spin–orbit coupling a gap in r²SCAN+rVV10 is usually too narrow, unless the bands are inverted, so it needn't be nearer the real one than the gap without."], "values": {"filled_shells": {"Bi 6s": {"electrons_per_atom": 2.0, "centre_eV": -10.85, "lower_mark_eV": -12.8, "upper_mark_eV": -5.3}, "Bi 6p": {"electrons_per_atom": 2.6, "centre_eV": null, "lower_mark_eV": null, "upper_mark_eV": -1.6}, "Te 5s": {"electrons_per_atom": 1.9, "centre_eV": -10.66, "lower_mark_eV": -12.6, "upper_mark_eV": -7.5}, "Te 5p": {"electrons_per_atom": 4.3, "centre_eV": -2.19, "lower_mark_eV": -4.9, "upper_mark_eV": -0.6}}, "shares_within_0.3_eV_of_the_valence_band_top_percent": {"Te 5p": 85, "Bi 6p": 8, "Bi 6s": 4, "Te 5s": 1, "the rest": 2}, "shares_within_0.3_eV_of_the_conduction_band_bottom_percent": {"Bi 6p": 62, "Te 5p": 25, "Te 5s": 8, "Bi 6s": 1, "the rest": 4}, "shares_of_the_highest_filled_state_percent": {"Te 5p": 92, "Bi 6p": 4, "Bi 6s": 1, "the rest": 3}, "shares_of_the_lowest_empty_state_percent": {"Bi 6p": 62, "Te 5p": 25, "Te 5s": 7, "Bi 6s": 1, "the rest": 4}}, "structure": {"cell": {"a": 13.095, "b": 4.35, "c": 12.324}, "sites": [["Bi", "4c", 0.0192, 0.25, 0.1681], ["Bi", "4c", 0.3538, 0.25, 0.9572], ["Te", "4c", 0.0574, 0.25, 0.6391], ["Te", "4c", 0.2156, 0.25, 0.3006], ["Te", "4c", 0.3706, 0.25, 0.5469]], "relaxed_in": "r²SCAN+rVV10", "starting_structure": "a guess, made by putting other elements into another crystal's structure, and relaxing or resizing it with learned potentials"}, "ground_state": {"method": "r²SCAN+rVV10", "program": "our DFT code", "energy_above_hull_meV_per_atom": 48, "magnetic_order": "none"}, "notes_on_the_results": {"notes": ["Part of Bi 6p lies far down, among the s bands, which pull its lower mark down to −8.8 eV, and can pull its centre too, which comes out at −3.43 eV, so neither is given as a value.", "The remaining notes are on the crystal's structure and ground state.", "The crystal lies 48 meV per atom above another structure of this formula, a measured one (COD 9012064) in space group R-3m."]}, "run_times": {"this_property": ["Our DFT code, r²SCAN+rVV10 single point with density of states (20 atoms, 63 k-points, 325-point k-mesh for the density of states): 2.2 min on 16 vCPUs (Intel Xeon)."]}}